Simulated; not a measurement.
{"formula": "PbZrO3", "space_group": "R-3", "property": "phonon spectrum", "method": {"name": "harmonic phonons by finite displacements in r²SCAN+rVV10", "program": "The DFT code for the forces and phonopy 4.13 for the interpolation, with our own scripts for the force constants and sums", "known_error": "In our tests of r²SCAN on insulators without moments, the highest optical frequency at Γ, without any longitudinal shift, was typically 1.3% from the measured one (91 crystals) and the entropy at 298 K 1.2% (62), with nine in ten within about 6 and 4%, but one soft polar mode was 30% too low."}, "notes": ["The force constants are from frozen waves at 4 distinct wavevectors, on a superlattice that is at least 11 Å across.", "The LO–TO splitting is from Born charges and ε∞ found by perturbation theory with r²SCAN.", "The sums over the modes are given whether or not the crystal survives to each temperature, and leave out anharmonicity and thermal expansion.", "An instability between the calculated wavevectors could be missed, as could a weak one to a uniform strain.", "The Debye temperature is that of a Debye spectrum with the same mean frequency, and can lie far from the usual one, which rests on the sound waves.", "The dispersion's lines are in the reciprocal axes of the conventional cell, and run from Γ up to the wave that doubles the primitive cell. A point with * is interpolated, which is least sure for the lowest branches, and can make a real mode imaginary. At ζ = 0 the longitudinal modes have their shift for that direction.", "Wavevectors q are in the reciprocal axes of the conventional cell.", "The vibrations are calculated without spin–orbit coupling, which can shift them with such heavy atoms.", "The remaining notes are on the crystal's structure and ground state.", "The gap in r²SCAN+rVV10 is typically 20 to 30% too narrow, by our tests.", "With spin–orbit coupling a gap in r²SCAN+rVV10 is usually too narrow, so it needn't be nearer the real one than the gap without."], "caution": "Some of these results are doubtful; see the notes after them.", "values": {"has_imaginary_modes": false, "highest_frequency_cm-1": 660, "optical_frequencies_at_gamma_cm-1": [90, 90, 98, 116, 119, 136, 136, 171, 171, 259, 259, 271, 296, 300, 300, 372, 372, 415, 443, 443, 444, 444, 460, 496, 496, 622, 650], "frequencies_at_zone_boundary_cm-1": {"q = (0, 0, 3/2)": [32, 37, 37, 76, 76, 109, 116, 117, 144, 144, 167, 167, 259, 259, 264, 302, 302, 304, 371, 371, 416, 431, 431, 445, 445, 504, 504, 617, 648, 651], "q = (1/2, 0, 1/2)": [41, 61, 73, 75, 84, 89, 94, 113, 135, 182, 189, 194, 241, 251, 253, 270, 308, 320, 385, 404, 408, 427, 446, 446, 462, 462, 556, 576, 640, 653], "q = (0, 1/2, 1)": [46, 70, 73, 78, 81, 85, 91, 113, 132, 172, 182, 189, 245, 255, 259, 271, 314, 327, 368, 398, 400, 420, 445, 452, 467, 486, 512, 579, 641, 652]}, "dispersion_cm-1": {"(ζ, 0, 0)": {"ζ = 0": [0, 0, 0, 90, 90, 98, 116, 119, 136, 143, 171, 171, 259, 271, 296, 300, 300, 301, 372, 415, 436, 443, 443, 444, 460, 496, 496, 622, 634, 650], "ζ = 3/4*": [20, 42, 72, 82, 84, 97, 106, 108, 143, 160, 168, 182, 245, 266, 271, 284, 307, 314, 372, 405, 418, 435, 446, 449, 454, 476, 504, 609, 634, 650], "ζ = 3/2": [46, 70, 73, 78, 81, 85, 91, 113, 132, 172, 182, 189, 245, 255, 259, 271, 314, 327, 368, 398, 400, 420, 445, 452, 467, 486, 512, 579, 641, 652]}, "(ζ, ζ, 0)": {"ζ = 0": [0, 0, 0, 90, 90, 98, 116, 119, 136, 143, 171, 171, 259, 271, 296, 300, 300, 301, 372, 415, 436, 443, 443, 444, 460, 496, 496, 622, 634, 650], "ζ = 1/3*": [55, 64, 70, 77, 86, 89, 99, 113, 114, 155, 216, 219, 237, 243, 267, 272, 290, 340, 368, 377, 399, 436, 439, 442, 475, 480, 535, 568, 647, 651], "ζ = 1/2": [46, 70, 73, 78, 81, 85, 91, 113, 132, 172, 182, 189, 245, 255, 259, 271, 314, 327, 368, 398, 400, 420, 445, 452, 467, 486, 512, 579, 641, 652]}, "(0, 0, ζ)": {"ζ = 0": [0, 0, 0, 90, 90, 98, 116, 136, 136, 143, 171, 171, 259, 259, 271, 296, 300, 300, 372, 372, 415, 443, 443, 444, 444, 496, 496, 619, 648, 650], "ζ = 3/4*": [18, 24, 24, 84, 84, 105, 114, 132, 140, 140, 169, 169, 259, 259, 268, 300, 301, 301, 371, 371, 415, 435, 435, 446, 446, 501, 501, 618, 648, 651], "ζ = 3/2": [32, 37, 37, 76, 76, 109, 116, 117, 144, 144, 167, 167, 259, 259, 264, 302, 302, 304, 371, 371, 416, 431, 431, 445, 445, 504, 504, 617, 648, 651]}}, "density_of_states": {"bin_width_cm-1": 40, "percent_of_modes": [2, 10, 15, 5, 7, 1, 12, 6, 2, 6, 9, 10, 4, 2, 2, 3, 5]}, "mean_frequency_cm-1": 294, "mean_frequency_by_element_cm-1": {"Pb": 88, "Zr": 219, "O": 387}, "debye_temperature_of_the_mean_frequency_K": 564, "widest_gap_cm-1": 19, "branch_groups": [{"branches": 12, "range_cm-1": [0, 220], "kinetic_energy_percent": {"Pb": 48, "Zr": 27, "O": 25}}, {"branches": 6, "range_cm-1": [237, 340], "kinetic_energy_percent": {"O": 63, "Zr": 35}}, {"branches": 12, "range_cm-1": [359, 660], "kinetic_energy_percent": {"O": 94}}], "zero_point_energy_meV_per_atom": 54.7, "vibrational_free_energy_meV_per_atom": {"50 K": 54, "100 K": 51, "200 K": 37, "298 K": 15, "600 K": -91, "1000 K": -288}, "vibrational_entropy_J_per_K_mol_atoms": {"50 K": 3.2, "100 K": 8.4, "200 K": 17.8, "298 K": 25.3, "600 K": 40.9, "1000 K": 53.2}, "isochoric_heat_capacity_J_per_K_mol_atoms": {"50 K": 5.2, "100 K": 10.2, "200 K": 17.0, "298 K": 20.4, "600 K": 23.6, "1000 K": 24.4}, "isochoric_specific_heat_at_298_K_J_per_g_K": 0.295, "mean_on_site_force_constant_N_per_m": {"Pb": 130, "Zr": 342, "O": 164}, "rms_displacement_along_one_axis_at_298_K_Å": {"Pb": 0.101, "Zr": 0.094, "O": 0.114}, "rms_displacement_along_one_axis_at_0_K_Å": {"Pb": 0.034, "Zr": 0.037, "O": 0.061}, "rms_displacement_by_axis_at_298_K_Å": {"Pb": {"c": 0.11, "perpendicular to c": 0.096}, "Zr": {"c": 0.128, "perpendicular to c": 0.071}, "O": {"c": 0.141, "perpendicular to c": 0.097}}}, "structure": {"cell": {"a": 5.561, "c": 18.403}, "sites": [["Pb", "6c", 0, 0, 0.1203], ["Zr", "6c", 0, 0, 0.3367], ["O", "18f", 0.0042, 0.3652, 0.939]], "relaxed_in": "r²SCAN+rVV10", "starting_structure": "a calculated one from the Alexandria database"}, "ground_state": {"method": "r²SCAN+rVV10", "program": "dft", "energy_above_hull_meV_per_atom": 89, "magnetic_order": "none"}, "notes_on_the_results": {"notes": ["The optical frequencies at Γ are without the shift of the longitudinal modes, which takes none above the highest.", "The zone's boundary is listed only where a wave doubles the cell. The softest mode there has 56% of its kinetic energy on Pb, 25% on Zr and 19% on O, and moves the atoms mostly along c. O moves furthest.", "The displacements are rough, since they rest on long waves that slide layers, chains or molecules past one another.", "The remaining notes are on the crystal's structure and ground state.", "Another structure of this formula, a measured one (COD 2003071) in space group Pbam, lies 63 meV per atom below the crystal."]}, "run_times": {"this_property": ["r²SCAN+rVV10 single point, 11 runs (10 atoms, 128 k-points): 8 to 21 s each on 4 vCPUs, summing to 3.4 min.", "r²SCAN+rVV10 single point, 37 runs (20 atoms, 64 k-points): 9 to 21 s each on 16 vCPUs (AMD EPYC), summing to 8.1 min.", "r²SCAN DFPT permittivity and Born charges with their ground state (10 atoms, 4×4×4 k-mesh, further k-points of its own for the field's response): 7 s on 16 vCPUs (AMD EPYC).", "phonopy, phonon spectrum and thermal properties from given force constants (10 atoms): 5 s on 4 vCPUs (AMD EPYC).", "phonopy, phonon density of states from given force constants (10 atoms): 3 s on 4 vCPUs (AMD EPYC).", "phonopy, phonon dispersion from given force constants (10 atoms): 2 s on 4 vCPUs (AMD EPYC).", "Together these used 2.4 vCPU-hours."]}}